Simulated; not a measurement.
{"formula": "Ca2(O2)F2", "space_group": "C2/m", "property": "elastic stiffness", "method": {"name": "r²SCAN, from the stresses under strains of about 1% with the atoms relaxed, at 0 K", "program": "dft", "known_error": "In our tests of r²SCAN on semiconductors and insulators without moments, the bulk modulus was typically 6% from the measured one (167 crystals), and the shear modulus 4%, mostly too high (57)."}, "notes": ["The constants are the independent ones, in Voigt's notation, with x along a and y in the plane of a and b.", "The first three moduli are a polycrystal's, as Hill's means of Reuss's and Voigt's bounds, and they give the sound speeds and the Debye temperature. The hydrostatic bulk modulus is a single crystal's, in the limit of zero pressure. The minimum conductivity is Cahill's estimate of what vibrations alone would carry in the same solid fully disordered, at high temperature, and isn't the crystal's.", "An elastically stable crystal can still have unstable vibrations.", "The remaining notes are on the crystal's structure and ground state.", "The gap in r²SCAN is typically 20 to 30% too narrow, by our tests."], "values": {"bulk_modulus_GPa": 94.4, "shear_modulus_GPa": 44.9, "young_modulus_GPa": 116, "poisson_ratio": 0.29, "elastically_stable": true, "elastic_constants_GPa": {"C11": 144, "C12": 68.9, "C13": 69.4, "C22": 152, "C23": 69.4, "C33": 139, "C44": 50.5, "C55": 59.9, "C66": 46.6, "C15": -0.7, "C25": 6.1, "C35": 6.4, "C46": 15.9}, "density_g_per_cm3": 3.18, "hydrostatic_bulk_modulus_GPa": 94.3, "bulk_modulus_bounds_GPa": [94.3, 94.6], "shear_modulus_bounds_GPa": [43.1, 46.6], "universal_anisotropy_index": 0.41, "bulk_over_shear_modulus": 2.11, "young_moduli_along_x_y_z_GPa": [99.5, 107, 94.6], "linear_compressibilities_along_x_y_z_per_TPa": [3.53, 3.24, 3.84], "longitudinal_sound_speed_km_per_s": 6.96, "transverse_sound_speed_km_per_s": 3.75, "mean_sound_speed_km_per_s": 4.19, "debye_temperature_K": 530, "minimum_lattice_thermal_conductivity_W_per_m_K": 1.5}, "structure": {"cell": {"a": 6.399, "b": 3.93, "c": 6.289, "beta": 97.87}, "sites": [["Ca", "4i", 0.2046, 0, 0.254], ["O", "4i", 0.4294, 0, 0.5849], ["F", "4i", 0.1573, 0, 0.8716]], "relaxed_in": "r²SCAN", "starting_structure": "a calculated one from the Open Quantum Materials Database"}, "ground_state": {"method": "r²SCAN", "program": "dft", "energy_above_hull_meV_per_atom": 5, "magnetic_order": "none"}, "run_times": {"this_property": ["r²SCAN relaxation in a fixed cell for the elastic constants, 5 runs (6 atoms, 256 k-points, 4 steps): 8 to 18 s each on 4 vCPUs (Intel Xeon), summing to 58 s.", "r²SCAN relaxation in a fixed cell for the elastic constants, 3 runs (6 atoms, 256 k-points, 4 steps): 5 s each on 16 vCPUs, summing to 15 s.", "Together these used 7.9 vCPU-minutes."]}}